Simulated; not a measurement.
{"formula": "HoCoO3", "space_group": "Pnma", "property": "relaxed structure and ground state", "method": {"name": "r²SCANh", "program": "our DFT code", "in_general": "The crystal is relaxed with density functional theory in our DFT code, a plane-wave PAW code, using r²SCANh, a hybrid of r²SCAN with a tenth of exact exchange, with spin. DFT starts from a learned potential's guess (PET-MAD or PET-OMat) where that lies near the starting structure, and from the starting structure too where the guess goes far. A few collinear magnetic orders are tried wherever a moment survives, and the relaxation keeps the starting symmetry unless such an order lowers it. All this is at 0 K, for perfectly ordered crystals, without zero-point energy, spin–orbit coupling, a Hubbard U or long-range dispersion forces. Here r²SCAN relaxes each crystal first and searches its magnetic orders. r²SCANh then relaxes it again on a coarser k-mesh, and its energy is corrected to the usual mesh by the change that r²SCAN shows between the two. That leaves an error of about 2 meV per atom in an insulator, and up to 20 in a metal. Where both functionals give a crystal no moments and a gap of over 0.15 eV, and r²SCAN shows that the coarser mesh displaces its structure, that is corrected in the same way.", "caveats": ["Holding 4f in the core can leave false steps in formation energy against La and Lu, which keep it in the valence. We haven't measured them in r²SCANh. A frozen 4f shell overstates the lanthanides' contraction. In our r²SCAN tests against measured cells, insulators' volumes were typically 2% too large with Pr or Nd and 1 to 2% too small with Dy to Tm, against 0.5% too large with Y, La or Lu.", "The hcp Co that was compared keeps the crystal's symmetry. In our tests in HSE06, a state of its d orbitals with lower symmetry lay up to 0.11 eV per atom below that, though still above fcc Co.", "If this gap lies between the filled and the empty d levels of Co, a hybrid may overstate it, since in pyrite HSE06 sets such levels over 1 eV farther apart than GW does (Zhang and Jiang, 2021, Front. Chem. 9, 747972).", "Our PAW files hold the 4f electrons of Ho in the core, as those of a trivalent ion, so its 4f moments and levels are left out unless a method treats that shell by name."]}, "notes": ["Ho is calculated as trivalent, with its 4f electrons held in the core, so their moment and levels are left out. Its PAW file is pslibrary's, regenerated by Quantum ESPRESSO 7.5's atomic code with an added f projector that was set by agreement with VASP.", "Holding 4f in the core can leave false steps in formation energy against La and Lu, which keep it in the valence. We haven't measured them in r²SCANh. A frozen 4f shell overstates the lanthanides' contraction. In our r²SCAN tests against measured cells, insulators' volumes were typically 2% too large with Pr or Nd and 1 to 2% too small with Dy to Tm, against 0.5% too large with Y, La or Lu.", "The hcp Co that was compared keeps the crystal's symmetry. In our tests in HSE06, a state of its d orbitals with lower symmetry lay up to 0.11 eV per atom below that, though still above fcc Co."], "structure": {"cell": {"a": 5.379, "b": 7.307, "c": 5.088}, "sites": [["Ho", "4c", 0.0711, 0.25, 0.4809], ["Co", "4a", 0, 0, 0], ["O", "4c", 0.4733, 0.25, 0.5984], ["O", "8d", 0.1994, 0.5496, 0.694]], "relaxed_in": "r²SCANh", "starting_structure": "a measured one from the Crystallography Open Database", "before_relaxation": {"space_group": "Pnma", "cell": {"a": 5.416, "b": 7.375, "c": 5.144}, "sites": [["Ho", "4c", 0.068, 0.25, 0.482], ["Co", "4a", 0, 0, 0], ["O", "4c", 0.4747, 0.25, 0.5957], ["O", "8d", 0.1999, 0.5485, 0.6952]]}}, "values": {"volume_Å3_per_atom": 10.0, "density_g_per_cm3": 9.03, "formation_energy_eV_per_atom": -2.702, "band_gap_eV": 2.5, "least_direct_gap_eV": 2.52, "magnetic_order_without_4f_moments": "none"}, "measured": ["Measured at an unlisted temperature: a = 5.416 Å, b = 7.375 Å and c = 5.144 Å (Alonso et al., Journal of Materials Chemistry 16, 1555, 2006; COD 7221402). The relaxed volume is 2.7% smaller. In the measured cell, the relaxed fractional coordinates put every atom within 0.02 Å of its measured place."], "notes_on_the_results": {"notes": ["Relaxed HoCoO₃: space group Pnma, 20 atoms in the primitive cell, 10.00 Å³ per atom, 9.03 g/cm³", "Neighbours: Ho has 8 O at 2.20 to 2.54 Å [1 more O at 2.99 Å]. Co has 6 O (2 at 1.90 and 4 at 1.93 Å) [CoO₆ octahedron]. O1 has 2 Co at 1.90 Å (148° apart) and 2 Ho at 2.20 and 2.25 Å. O2 has 2 Co at 1.93 Å (148° apart) and 3 Ho (1 at 2.25, 1 at 2.41 and 1 at 2.54 Å). The shortest Ho–Co distance is 2.94 Å, Ho–Ho 3.57 Å and Co–Co 3.65 Å.", "Formation energy: −2.702 eV per atom, from hcp Ho (space group P6_3/mmc, with weak ferromagnetic 5d moments in r²SCANh), ferromagnetic fcc Co (space group Fm-3m; r²SCANh puts this form 136 meV per atom lower than hcp Co) and O₂ molecules.", "Magnetism: no moments. Ho's 4f moment is left out, since its 4f electrons are held in the core. No lower state with moments came from a search in r²SCAN, or from a start with high spins in r²SCANh.", "r²SCAN had relaxed the crystal to 10.08 Å³ per atom.", "Band gap (r²SCANh): 2.50 eV, indirect, from the zone-boundary point k = (0.5, 0, 0.5) to Γ. The least direct gap is 2.52 eV, at Γ. If this gap lies between the filled and the empty d levels of Co, a hybrid may overstate it, since in pyrite HSE06 sets such levels over 1 eV farther apart than GW does (Zhang and Jiang, 2021, Front. Chem. 9, 747972). On this structure r²SCAN's gap is 1.06 eV, and direct. Here k is in the reciprocal axes of the conventional cell."]}, "run_times": {"this_calculation": ["Our DFT code, r²SCAN single point, 7 runs (20 atoms): from 5 s (36 k-points, light settings) to 41 s (54 k-points, spin-polarised) on 4 vCPUs (AMD EPYC), summing to 2.6 min.", "Our DFT code, r²SCAN single point, 6 runs (spin-polarised): from 13 s (20 atoms, 90 k-points, light settings) to 52 s (40 atoms, 48 k-points, light settings) on 16 vCPUs, summing to 2.5 min.", "Our DFT code, r²SCAN relaxation, 5 runs (20 atoms): from 12 s (200 k-points, 5 steps) to 86 s (200 k-points, spin-polarised, 5 steps) on 16 vCPUs (AMD EPYC), summing to 3.2 min.", "Our DFT code, r²SCANh single point, 5 runs (20 atoms, 36 k-points): from 48 s to 13 min (spin-polarised) on 16 vCPUs, summing to 42 min.", "Our DFT code, PBEsol+U single point, 8 runs (20 atoms, 18 k-points, spin-polarised): 9 to 19 s each on 4 vCPUs (AMD EPYC), summing to 2.0 min.", "Our DFT code, PBEsol+U search for the lowest filling of the orbitals, 2 runs (20 atoms, 18 k-points, spin-polarised, light settings): 90 s to 3.2 min each on 4 vCPUs (AMD EPYC).", "Our DFT code, r²SCANh relaxation (20 atoms, 36 k-points, 5 steps): 3.5 min on 16 vCPUs (AMD EPYC).", "Our DFT code, r²SCAN single point with band energies (20 atoms, 54 k-points, bands at 80 k-points): 7 s on 16 vCPUs (AMD EPYC).", "Our DFT code, r²SCAN single point with band energies (20 atoms, 54 k-points, bands at 16 k-points): 9 s on 4 vCPUs (AMD EPYC).", "Our DFT code, r²SCANh single point with band energies (20 atoms, 90 k-points, bands at 3 k-points): 2.2 min on 16 vCPUs (AMD EPYC).", "Together these used 15 vCPU-hours."]}}